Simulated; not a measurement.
{"formula": "CuZnW2O8", "space_group": "P1", "property": "electronic permittivity and Born charges", "method": {"name": "HSE06 perturbation theory, with the ions held, on the structure from r²SCAN, in its magnetic order", "program": "dft", "known_error": "In our tests of HSE06 on 15 magnetic insulators, beside four in which it gave no value or didn't finish, the electronic permittivity was typically 6% from the measured one, and no crystal's mean error was much over 10%, except in two compounds of Eu, whose values were 20 and 51% too high."}, "notes": ["The indices and the reflectance, at normal incidence, hold well below the gap and above the vibrations, and the polarisability is by Clausius and Mossotti's relation. A single permittivity is a mean over directions, and the single index and the reflectance follow from the mean electronic permittivity. The principal indices are listed lowest first, and the birefringence is their spread.", "Tensors have x along a and y in the plane of a and b, and a Born tensor is that of the atom at its site's listed position, with a row for each direction of the field. An element's sites are numbered in the structure's order.", "The structure's stability wasn't tested in HSE06.", "The values leave out spin–orbit coupling.", "The remaining notes are on the crystal's structure and ground state.", "r²SCAN can choose the wrong magnetic order, or give one to a crystal that really has none."], "caution": "Some of these results are doubtful; see the notes after them.", "structure": {"cell": {"a": 4.688, "b": 4.884, "c": 5.808, "alpha": 88.83, "beta": 85.09, "gamma": 88.15}, "sites": [["Cu", "1a", 0, 0, 0], ["Zn", "1a", 0.9919, 0.485, 0.6511], ["W", "1a", 0.4917, 0.5083, 0.1599], ["W", "1a", 0.5128, 0.0003, 0.5175], ["O", "1a", 0.2388, 0.149, 0.7252], ["O", "1a", 0.2492, 0.6704, 0.9769], ["O", "1a", 0.289, 0.6886, 0.4508], ["O", "1a", 0.2891, 0.2024, 0.2498], ["O", "1a", 0.7225, 0.3128, 0.4427], ["O", "1a", 0.7217, 0.8235, 0.2225], ["O", "1a", 0.7504, 0.8315, 0.6982], ["O", "1a", 0.7666, 0.3416, 0.9657]], "relaxed_in": "r²SCAN", "starting_structure": "a calculated one from the Materials Project"}, "values": {"electronic_permittivity": 4.7, "refractive_index": 2.17, "principal_refractive_indices": [2.062, 2.172, 2.267], "birefringence": 0.206, "reflectance_below_the_gap": 0.136, "electronic_polarisability_Å3_per_formula_unit": 17.5, "electronic_permittivity_tensor": [[4.57, -0.18, -0.22], [-0.18, 5.08, -0.08], [-0.22, -0.08, 4.46]], "born_charges_e": [{"site": "Cu", "mean": 2.66, "tensor": [[3.05, -0.25, -0.33], [-0.19, 2.48, -0.12], [-0.27, -0.21, 2.45]]}, {"site": "Zn", "mean": 2.83, "tensor": [[3.27, -0.11, -0.16], [-0.02, 2.67, 0.02], [-0.14, -0.15, 2.54]]}, {"site": "W1", "mean": 6.28, "tensor": [[5.29, -0.24, -0.11], [-0.49, 7.73, -0.08], [-0.36, -0.11, 5.82]]}, {"site": "W2", "mean": 6.39, "tensor": [[5.37, -0.23, -0.43], [-0.26, 7.6, -0.27], [-0.15, 0.29, 6.19]]}, {"site": "O1", "mean": -2.33, "tensor": [[-2.53, 0.84, 1.4], [0.87, -1.75, -0.45], [1.6, -0.67, -2.73]]}, {"site": "O2", "mean": -2.1, "tensor": [[-2.4, 1.1, -1.2], [1.21, -1.96, 0.71], [-1.25, 0.8, -1.95]]}, {"site": "O3", "mean": -2.43, "tensor": [[-1.95, -0.82, 0.44], [-0.87, -3.23, -1.0], [0.27, -0.82, -2.12]]}, {"site": "O4", "mean": -2.28, "tensor": [[-1.66, -0.6, -0.11], [-0.7, -3.27, 1.2], [-0.1, 0.9, -1.93]]}, {"site": "O5", "mean": -2.28, "tensor": [[-1.91, -0.78, -0.23], [-0.88, -3.19, 0.9], [-0.19, 0.66, -1.74]]}, {"site": "O6", "mean": -2.36, "tensor": [[-1.93, -0.83, 0.54], [-0.9, -3.01, -0.79], [0.38, -0.66, -2.13]]}, {"site": "O7", "mean": -2.09, "tensor": [[-2.25, 0.92, -1.04], [1.03, -1.98, 0.6], [-1.18, 0.74, -2.04]]}, {"site": "O8", "mean": -2.28, "tensor": [[-2.36, 0.99, 1.23], [1.2, -2.11, -0.71], [1.39, -0.78, -2.37]]}]}, "ground_state": {"method": "r²SCAN", "program": "dft", "energy_above_hull_meV_per_atom": 8, "magnetic_order": "antiferromagnetic"}, "notes_on_the_results": {"notes": ["Where the gap without exact exchange is narrow or closed, as it is here, HSE06's electronic permittivity can be far off.", "The remaining notes are on the crystal's structure and ground state.", "Without a U, the gap in r²SCAN of a compound with moments on an open d shell can be several times too narrow."]}, "run_times": {"this_property": ["HSE06 single point (24 atoms, 36 k-points, spin-polarised): 1.8 min on 16 vCPUs (AMD EPYC).", "HSE06 DFPT permittivity and Born charges with their ground state (24 atoms, 36 k-points, further k-points of its own for the field's response, spin-polarised): 12 min on 32 vCPUs (AMD EPYC).", "Together these used 6.7 vCPU-hours."]}}